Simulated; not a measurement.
{"material": "amorphous SiO₂/largely crystalline HfO₂ with an oxide layer of Ta, at 10.9×10¹⁴ cations/cm²", "family": "thinner and thicker dipole layers between amorphous silica and largely crystalline hafnia", "design": {"dopant": "Ta", "codopant": null, "share": 50, "cations": 12}, "added_cations_1e14_per_cm2": {"Ta": 10.88}, "method": "Learned potentials made this structure. NEP89 quenched the two films, and PET-MAD relaxed them, and then, with every mass set to 25 u, melted the middle of the stack at 5000 K, held it at 3200 K for 4.5 ps, cooled it to 1400 K in 9 ps and then to 100 K, and relaxed it. r²SCAN at 500 eV (PAW, Γ point, dipole correction) then relaxed it for up to 12 steps, towards 0.12 eV/Å. Atoms tagged 0 stayed where the potentials put them, and those tagged 2 moved as one body. The undoped stacks' and crystalline oxides' values were calculated beforehand in the DFT code, with the same PAW files. A threshold shift is the vacuum step of a blank, which is the same stack with a layer of HfO₂, less this stack's. The blank's layer has as many cations as this one. What HSE06 adds to the blank is taken from a blank with eight. No cell was tested for whether bonds still join the silica to the hafnia.", "check_against_measurements": "At this dose the method failed its check. With La, Al and Y, mean shifts from the blank were 0.37 V off, where predicting no shift gives 0.29, though the three came out in the measured order. From the stack with no layer, which wasn't the check's zero, they were 0.20 V off. The measured values were interpolated or scaled from other doses, and the other elements and quantities are unchecked at this one. Measured with Ta alone, in other stacks: about +0.1 V from a cap of unknown dose (Sato et al., VLSI Symposium 2008).", "limits": "There is no silicon channel, gate metal or fixed charge, and the layer was put at the interface by hand. The potentials have no explicit long-range electrostatics. PET-MAD's energies favour large dipoles more than r²SCAN's do, so it probably exaggerates differences between layers. The slab's free faces can set its gap. The melt's height is fixed by an assumed volume for each oxide, which the added thickness mostly repeats.", "note": "This is one small glass. Its step scatters from glass to glass by 0.6 to 1.2 V, depending on the layer, so only the mean of many is a prediction. A state's shares are as the DFT code divides it among the atoms, and another division would give other shares.", "zero_of_the_shifts": "The blank only adds HfO₂ to HfO₂, which should shift nothing, yet its vacuum step lies 0.41 ± 0.05 V from that of the stack with no layer, for an unknown cause. So the zero of these shifts is unsure by about that much, and those from the blank were mostly more negative than the measured ones. This layer's mean shift is negative from the blank and positive from the stack with no layer, so the calculation doesn't show which way it moves a threshold.", "threshold_shift_of_all_cells_V": {"mean": -0.365, "standard_error": 0.061, "cells": 128, "mean_from_the_stack_with_no_layer": 0.045}, "r2SCAN": {"vacuum_step_hafnia_less_silica_eV": -0.935, "slab_gap_eV": 3.572, "highest_filled_state_shares": {"O": 0.95, "Si": 0.0, "Hf": 0.05, "Ta": 0.0}, "lowest_empty_state_shares": {"O": 0.35, "Si": 0.01, "Hf": 0.02, "Ta": 0.62}, "threshold_shift_V": -0.095, "largest_force_left_eV_per_angstrom": 0.512, "dopants": {"Ta": {"effective_coordination_number": 5.23, "oxygen_bond_angstrom": 1.95, "share_of_its_oxygens_on_Si": 0.28, "share_of_its_oxygens_on_Hf": 0.37}}, "Si_O_Si_bridges": 42, "oxygens_on_one_Si": 12, "O_O_bonds": 0}, "structure_from_the_learned_potentials": {"cell_angstrom": [10.5, 10.5, 32.0], "elements": "O Si O Si O O Si Si O Si O Si O O O O Si O O O O Si Si O O O Si O O O O O Si O O O O Si O O O O Si O O Si Si Si O O O Si O O Si O O O O O O Si Si O O O O O Si Si Si Si O Hf O O Hf O O O Hf Hf O O O Hf O Hf O Hf O O Hf O O O O Hf O O O O O Hf Hf O O Hf Hf O O Hf Hf O Hf O O Hf O O O O O O O O Hf O Hf O Hf O O O O O O Hf O O O Hf Hf Hf O Ta Ta O O O O Ta Ta O O O O Ta O O O Ta O O O O O O O O O O O O Ta O Ta O O O O Ta O Ta Ta Ta", "tags": "001110000111110001010111100110010101011101101011111100110110000000000011112222222112121111212222121111112121222222222121111222211122121211112111111111111111111111111111111111111111111111", "positions_angstrom": [[10.264, 2.8, 5.715], [2.263, 7.018, 7.259], [3.198, 3.305, 13.818], [8.458, 2.124, 11.356], [2.545, 6.033, 11.239], [3.798, 2.827, 8.504], [10.419, 5.594, 7.755], [8.931, 3.667, 6.224], [3.517, 6.931, 6.256], [4.749, 8.867, 11.868], [5.048, 1.441, 10.383], [3.773, 2.3, 9.992], [7.16, 5.836, 12.616], [5.965, 9.546, 11.064], [2.628, 7.058, 8.84], [5.298, 7.05, 8.08], [6.586, 6.3, 8.672], [9.14, 1.62, 12.738], [7.691, 7.498, 8.737], [8.928, 6.243, 10.762], [1.378, 5.684, 7.076], [9.686, 1.403, 14.278], [2.986, 10.349, 13.852], [9.547, 2.31, 10.195], [0.422, 0.262, 11.188], [4.754, 1.205, 6.563], [3.985, 2.627, 6.9], [7.47, 1.056, 10.62], [10.129, 10.366, 14.598], [5.816, 10.239, 8.533], [1.142, 0.468, 6.345], [4.332, 9.775, 13.151], [9.658, 3.0, 8.785], [5.223, 2.473, 15.158], [2.437, 2.69, 6.351], [1.294, 3.017, 11.824], [10.167, 6.987, 8.531], [5.748, 5.998, 11.876], [3.704, 3.588, 10.925], [5.226, 7.43, 12.374], [7.506, 3.908, 5.437], [1.089, 8.173, 10.742], [6.125, 0.303, 10.069], [3.308, 9.922, 7.655], [9.6, 5.078, 13.056], [5.055, 7.336, 6.493], [0.372, 9.512, 10.161], [9.051, 7.413, 9.627], [6.053, 5.867, 10.242], [7.968, 3.684, 11.512], [9.337, 8.947, 10.071], [0.092, 5.695, 14.167], [1.452, 8.335, 6.751], [1.031, 9.946, 8.752], [2.478, 7.423, 10.405], [2.489, 1.365, 10.214], [5.306, 8.948, 6.269], [1.561, 5.317, 13.639], [4.708, 4.985, 12.774], [5.923, 6.235, 5.627], [10.247, 4.506, 8.937], [1.723, 9.815, 7.33], [6.281, 4.722, 6.198], [6.855, 5.044, 7.688], [4.933, 3.802, 6.27], [8.547, 2.899, 7.606], [9.44, 5.187, 6.533], [0.447, 2.175, 8.2], [0.943, 2.064, 6.63], [4.836, 10.209, 7.228], [1.542, 1.4, 11.51], [8.461, 5.19, 11.94], [1.68, 5.72, 18.147], [0.427, 9.297, 20.96], [0.571, 6.382, 26.499], [0.566, 8.824, 26.561], [9.321, 2.436, 26.138], [2.317, 6.431, 24.541], [4.066, 6.381, 26.498], [2.318, 1.184, 24.557], [2.317, 7.677, 26.13], [4.041, 4.048, 21.257], [2.262, 10.395, 20.927], [9.317, 9.156, 24.748], [5.833, 8.151, 20.825], [5.82, 2.436, 26.138], [5.963, 3.907, 17.351], [2.351, 3.661, 18.515], [5.873, 0.158, 20.922], [2.382, 6.699, 22.38], [5.814, 6.435, 24.54], [0.678, 2.538, 22.519], [0.57, 5.018, 25.022], [2.318, 3.902, 24.741], [7.569, 8.824, 26.563], [0.568, 3.58, 26.557], [7.605, 0.032, 22.864], [9.318, 7.68, 26.131], [5.725, 5.482, 20.832], [4.088, 0.026, 22.813], [7.528, 7.808, 22.681], [0.667, 8.534, 19.123], [8.576, 3.466, 17.124], [9.352, 6.747, 22.444], [4.068, 10.27, 25.039], [0.542, 0.038, 22.895], [9.321, 6.432, 24.544], [0.496, 4.06, 21.209], [7.569, 10.272, 25.041], [5.82, 3.906, 24.744], [7.569, 1.138, 26.516], [2.319, 2.434, 26.139], [0.568, 10.27, 25.039], [9.322, 3.902, 24.739], [7.572, 5.018, 25.02], [0.572, 1.137, 26.515], [4.066, 8.822, 26.559], [9.345, 1.347, 22.456], [4.069, 1.136, 26.514], [3.075, 0.77, 15.254], [4.097, 5.319, 22.874], [9.278, 5.277, 21.098], [7.586, 2.552, 22.793], [5.819, 9.16, 24.751], [7.572, 3.581, 26.553], [5.819, 1.188, 24.557], [5.817, 7.678, 26.13], [2.401, 2.811, 20.416], [7.556, 9.263, 21.118], [6.136, 1.19, 17.146], [4.068, 5.018, 25.022], [2.317, 9.156, 24.748], [7.484, 5.249, 22.857], [9.319, 1.183, 24.558], [0.728, 7.842, 22.389], [7.566, 6.383, 26.494], [2.814, 7.801, 20.328], [2.301, 1.285, 22.384], [0.561, 5.329, 22.911], [3.114, 1.99, 17.376], [4.068, 3.579, 26.555], [5.773, 6.808, 22.403], [4.163, 9.375, 20.969], [5.811, 1.432, 22.444], [9.2, 6.215, 17.975], [4.406, 0.481, 17.169], [6.972, 2.718, 16.099], [9.206, 2.84, 21.024], [2.257, 5.22, 21.017], [3.558, 8.558, 10.826], [4.586, 9.34, 16.148], [4.834, 4.33, 14.737], [9.995, 4.56, 17.448], [9.622, 8.781, 16.711], [7.549, 4.28, 19.447], [0.328, 3.898, 19.124], [7.053, 8.223, 16.243], [5.254, 7.608, 16.558], [2.017, 9.13, 14.207], [10.264, 5.163, 15.647], [8.36, 1.784, 15.155], [2.592, 4.387, 12.245], [4.906, 6.251, 15.356], [4.141, 4.409, 19.148], [5.906, 3.019, 21.07], [3.952, 2.521, 22.575], [1.081, 3.306, 16.869], [3.356, 4.196, 16.056], [9.241, 8.072, 20.95], [4.176, 10.195, 18.776], [0.579, 2.251, 14.606], [7.784, 9.006, 19.005], [4.023, 7.902, 22.566], [3.994, 7.373, 17.933], [7.674, 3.95, 21.396], [10.4, 7.321, 14.309], [2.289, 2.629, 15.498], [6.753, 4.272, 14.938], [1.691, 8.277, 16.699], [9.345, 0.089, 20.88], [6.462, 6.646, 17.979], [8.284, 7.906, 17.66], [2.315, 0.866, 12.813], [5.991, 5.021, 18.829], [0.472, 8.78, 15.314], [2.11, 7.494, 18.464]]}, "structure_after_r2SCAN": {"cell_angstrom": [10.5, 10.5, 32.0], "elements": "O Si O Si O O Si Si O Si O Si O O O O Si O O O O Si Si O O O Si O O O O O Si O O O O Si O O O O Si O O Si Si Si O O O Si O O Si O O O O O O Si Si O O O O O Si Si Si Si O Hf O O Hf O O O Hf Hf O O O Hf O Hf O Hf O O Hf O O O O Hf O O O O O Hf Hf O O Hf Hf O O Hf Hf O Hf O O Hf O O O O O O O O Hf O Hf O Hf O O O O O O Hf O O O Hf Hf Hf O Ta Ta O O O O Ta Ta O O O O Ta O O O Ta O O O O O O O O O O O O Ta O Ta O O O O Ta O Ta Ta Ta", "tags": "001110000111110001010111100110010101011101101011111100110110000000000011112222222112121111212222121111112121222222222121111222211122121211112111111111111111111111111111111111111111111111", "positions_angstrom": [[10.264, 2.8, 5.715], [2.263, 7.018, 7.259], [3.219, 3.276, 13.772], [8.315, 2.204, 11.248], [2.573, 6.069, 11.216], [3.798, 2.827, 8.504], [10.419, 5.594, 7.755], [8.931, 3.667, 6.224], [3.517, 6.931, 6.256], [4.812, 8.86, 11.811], [4.817, 1.213, 10.429], [3.699, 2.245, 9.965], [7.15, 5.838, 12.625], [6.078, 9.504, 11.048], [2.628, 7.058, 8.84], [5.298, 7.05, 8.08], [6.586, 6.3, 8.672], [8.898, 1.693, 12.649], [7.691, 7.498, 8.737], [8.898, 6.279, 10.736], [1.378, 5.684, 7.076], [9.542, 1.318, 14.097], [2.937, 10.339, 13.627], [9.517, 2.32, 10.194], [0.362, 0.305, 11.182], [4.754, 1.205, 6.563], [3.985, 2.627, 6.9], [7.332, 1.187, 10.47], [9.994, 10.266, 14.183], [5.816, 10.239, 8.533], [1.142, 0.468, 6.345], [4.349, 9.816, 13.038], [9.658, 3.0, 8.785], [4.922, 2.221, 15.384], [2.437, 2.69, 6.351], [1.275, 3.087, 11.773], [10.167, 6.987, 8.531], [5.725, 5.985, 11.889], [3.736, 3.519, 10.918], [5.223, 7.43, 12.378], [7.506, 3.908, 5.437], [1.141, 8.234, 10.76], [6.06, 0.278, 10.057], [3.308, 9.922, 7.655], [9.596, 4.913, 12.85], [5.055, 7.336, 6.493], [0.372, 9.54, 10.168], [9.049, 7.436, 9.609], [6.047, 5.879, 10.244], [7.814, 3.755, 11.304], [9.352, 8.956, 10.066], [0.035, 5.643, 13.93], [1.452, 8.335, 6.751], [1.031, 9.946, 8.752], [2.51, 7.464, 10.39], [2.31, 1.457, 10.056], [5.306, 8.948, 6.269], [1.546, 5.233, 13.6], [4.66, 4.981, 12.727], [5.923, 6.235, 5.627], [10.247, 4.506, 8.937], [1.723, 9.815, 7.33], [6.281, 4.722, 6.198], [6.855, 5.044, 7.688], [4.933, 3.802, 6.27], [8.547, 2.899, 7.606], [9.44, 5.187, 6.533], [0.447, 2.175, 8.2], [0.943, 2.064, 6.63], [4.836, 10.209, 7.228], [1.467, 1.483, 11.415], [8.389, 5.19, 11.841], [1.403, 5.748, 17.754], [0.194, 9.357, 20.514], [0.34, 6.449, 26.041], [0.335, 8.89, 26.102], [9.09, 2.502, 25.679], [2.086, 6.498, 24.082], [3.836, 6.447, 26.039], [2.087, 1.25, 24.098], [2.086, 7.744, 25.671], [3.823, 4.066, 20.864], [2.033, 10.413, 20.485], [9.087, 9.223, 24.289], [5.612, 8.208, 20.368], [5.589, 2.502, 25.68], [5.774, 4.202, 16.709], [2.149, 3.665, 18.16], [5.655, 0.22, 20.471], [2.179, 6.76, 21.906], [5.584, 6.502, 24.081], [0.434, 2.581, 22.123], [0.339, 5.085, 24.564], [2.087, 3.968, 24.282], [7.338, 8.89, 26.104], [0.338, 3.647, 26.098], [7.375, 0.098, 22.401], [9.087, 7.746, 25.672], [5.47, 5.555, 20.371], [3.863, 0.094, 22.343], [7.311, 7.876, 22.216], [0.498, 8.551, 18.686], [8.377, 3.502, 16.842], [9.124, 6.817, 21.98], [3.837, 10.337, 24.58], [0.306, 0.085, 22.422], [9.09, 6.498, 24.085], [0.259, 4.108, 20.847], [7.339, 10.338, 24.582], [5.589, 3.973, 24.285], [7.339, 1.205, 26.057], [2.088, 2.5, 25.68], [0.337, 10.337, 24.581], [9.091, 3.968, 24.28], [7.341, 5.084, 24.561], [0.341, 1.203, 26.057], [3.836, 8.889, 26.1], [9.114, 1.39, 22.006], [3.839, 1.203, 26.056], [2.91, 0.667, 15.072], [3.874, 5.391, 22.419], [9.024, 5.317, 20.661], [7.363, 2.621, 22.378], [5.589, 9.227, 24.292], [7.341, 3.647, 26.095], [5.588, 1.254, 24.098], [5.587, 7.745, 25.671], [2.21, 2.792, 20.096], [7.326, 9.33, 20.648], [6.136, 1.18, 17.158], [3.837, 5.084, 24.563], [2.086, 9.223, 24.289], [7.223, 5.312, 22.398], [9.088, 1.249, 24.099], [0.507, 7.886, 21.906], [7.336, 6.45, 26.035], [2.646, 7.795, 19.899], [2.082, 1.348, 21.912], [0.332, 5.409, 22.456], [2.8, 1.876, 17.162], [3.837, 3.646, 26.096], [5.548, 6.883, 21.958], [3.947, 9.44, 20.508], [5.582, 1.474, 22.01], [8.998, 6.248, 17.719], [4.337, 0.57, 16.82], [6.888, 2.525, 15.97], [8.974, 2.887, 20.592], [2.039, 5.236, 20.558], [3.647, 8.565, 10.733], [4.613, 9.4, 15.868], [4.749, 4.21, 14.785], [9.81, 4.621, 17.178], [9.539, 8.753, 16.303], [7.232, 4.24, 18.993], [0.134, 3.913, 18.798], [6.995, 8.077, 15.819], [5.165, 7.618, 16.233], [1.934, 9.109, 13.791], [10.077, 5.252, 15.412], [8.276, 1.551, 15.105], [2.646, 4.415, 12.185], [4.82, 6.168, 15.114], [3.982, 4.318, 18.732], [5.672, 3.062, 20.678], [3.736, 2.581, 22.205], [0.837, 3.302, 16.572], [3.132, 4.116, 16.035], [9.013, 8.116, 20.463], [3.98, 10.218, 18.392], [0.444, 2.128, 14.394], [7.586, 9.142, 18.53], [3.802, 7.969, 22.135], [3.841, 7.295, 17.546], [7.436, 3.984, 20.978], [10.335, 7.265, 13.878], [2.131, 2.548, 15.334], [6.553, 3.682, 14.416], [1.604, 8.273, 16.286], [9.12, 0.147, 20.42], [6.303, 6.792, 17.736], [8.186, 7.963, 17.295], [2.392, 0.945, 12.612], [5.744, 5.104, 18.413], [0.386, 8.726, 14.893], [1.939, 7.497, 18.053]]}, "run_times": ["melt and quench of 2 cells with the learned potential PET-MAD, 64 runs (186 atoms): 2,757 to 5,511 s each on 4 vCPUs (AMD EPYC, Intel Xeon).", "r²SCAN relaxation, 128 runs (186 atoms): 140 to 1,916 s each on 16 vCPUs (AMD EPYC, Intel Xeon).", "HSE06 single point, 4 runs (186 atoms): 699 to 1,373 s each on 16 vCPUs (AMD EPYC, Intel Xeon)."]}